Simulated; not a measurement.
{"formula": "Ag2MgCl6", "space_group": "P2_1/c", "property": "relaxed structure and formation energy", "method": {"name": "r²SCAN+rVV10", "program": "dft", "known_error": "On compounds with a large volume per atom in our tests, it missed measured formation enthalpies by 0.06 eV per atom and volumes by 1.7% on average. Its competing phases and elements may have used any of our builds. Put on one zero, their energies agreed within 0.13 meV per atom in nine of ten, but about one magnetic run in fifty ended in another state."}, "notes": ["A learned potential took the relaxation's first steps, and DFT finished it. No distortion of lower symmetry was looked for, except any that an order of spins or orbitals brings, so the crystal may be unstable against one.", "The hull is built from a list of measured and predicted phases of these elements, in the same method. Most of those were relaxed by a learned potential and then loosely by DFT, which in a few left the potential's cell as it was.", "In our tests the cohesive energies of 22 transition metals missed by 0.4 eV per atom on average, and a compound carries its elements' errors in proportion.", "A label such as Cl1 counts that element's sites, in the structure's order.", "The formation energy is relative to fcc Ag, hcp Mg and Cl₂ molecules.", "Our list of phases has no other structure of this formula, so none was compared.", "Its gap is called direct or indirect in the zone of the magnetic cell, which is twice as large as the crystal's primitive cell and folds its bands.", "r²SCAN+rVV10 can choose the wrong magnetic order, or give one to a crystal that really has none."], "caution": "Some of these results are doubtful; see the notes after them.", "structure": {"cell": {"a": 6.336, "b": 5.877, "c": 12.303, "beta": 115.27}, "sites": [["Ag", "4e", 0.3257, 0.0113, 0.8267], ["Mg", "2a", 0, 0, 0], ["Cl", "4e", 0.0285, 0.252, 0.3483], ["Cl", "4e", 0.2961, 0.7395, 0.4822], ["Cl", "4e", 0.35, 0.2267, 0.1725]], "relaxed_in": "r²SCAN+rVV10", "before_relaxation": {"source": "a calculated one from the Alexandria database", "space_group": "P2_1/c", "cell": {"a": 6.44, "b": 6.287, "c": 12.316, "beta": 113.5}, "sites": [["Ag", "4e", 0.3246, 0.0465, 0.8254], ["Mg", "2a", 0, 0, 0], ["Cl", "4e", 0.0394, 0.2387, 0.362], ["Cl", "4e", 0.28, 0.7172, 0.4661], ["Cl", "4e", 0.3658, 0.177, 0.1895]]}}, "values": {"formation_energy_eV_per_atom": -1.101, "energy_above_hull_meV_per_atom": 26, "cohesive_energy_eV_per_atom": 2.88, "band_gap_eV": 0.37, "gap_is_direct": true, "least_direct_gap_eV": 0.37, "density_g_per_cm3": 3.63, "volume_Å3_per_atom": 23.02, "magnetic_order": "antiferromagnetic", "kind_of_order_is_decided_in_this_method": true, "net_moment_μB_per_formula_unit": 0.0, "dimensions_of_bonding": 3, "is_polar": false, "nearest_neighbours_Å": {"Mg–Cl": 2.43, "Ag–Cl": 2.44}, "neighbours": {"Ag": "6 Cl (4 at 2.44 to 2.50 and 2 at 2.82 to 2.87 Å) [AgCl₆ octahedron, uneven bonds, angles 82 to 95°]", "Mg": "6 Cl (4 at 2.43 and 2 at 2.68 Å) [MgCl₆ octahedron, uneven bonds]", "Cl1": "1 Mg at 2.43 Å and 2 Ag at 2.44 and 2.82 Å", "Cl2": "1 Mg at 2.43 Å and 2 Ag at 2.49 and 2.87 Å", "Cl3": "2 Ag at 2.48 and 2.50 Å and 1 Mg at 2.68 Å"}, "shortest_distances_of_other_pairs_Å": {"Ag–Mg": 3.54, "Ag–Ag": 3.88}, "lowest_mixture_of_other_formulas": [{"formula": "Ag3Cl5", "space_group": "C2/m", "share_of_atoms": 0.593, "formation_energy_eV_per_atom": -0.621, "structure_is_by_analogy": true}, {"formula": "MgCl2", "space_group": "R-3m", "share_of_atoms": 0.333, "formation_energy_eV_per_atom": -2.229, "structure_is_from": "the Materials Project"}, {"formula": "Cl2", "space_group": "Cmce", "share_of_atoms": 0.074, "formation_energy_eV_per_atom": -0.207, "structure_is_from": "the Materials Project"}], "energy_above_that_mixture_meV_per_atom": 26}, "notes_on_the_results": {"notes": ["Through its 6 Cl, Ag shares edges with 1 Ag and 2 Mg, and corners with 4 Ag (Ag–Cl–Ag 129 to 132°) and 2 Mg. Through its 6 Cl, Mg shares edges with 4 Ag, and corners with 4 Ag.", "In r²SCAN+rVV10, a gap as narrow as this crystal's is often half the real one, or less."]}, "run_times": {"relaxation_and_ground_state": ["The learned potential PET-MAD, first guess at the structure, which DFT may not use (18 atoms): 12 s on 4 vCPUs (Intel Xeon).", "r²SCAN+rVV10 single point, 20 runs: from 5 s (18 atoms, 48 k-points, light settings) to 86 s (36 atoms, 112 k-points, spin-polarised) on 16 vCPUs, summing to 8.0 min.", "r²SCAN+rVV10 relaxation, 2 runs: 25 s (18 atoms, 90 k-points, 7 steps) and 61 s (36 atoms, 32 k-points, spin-polarised, 6 steps) on 16 vCPUs (Intel Xeon).", "r²SCAN+rVV10 single point with band energies, 3 runs (36 atoms, 112 k-points, spin-polarised): from 56 s (bands at 22 k-points) to 2.9 min (bands at 69 k-points) on 16 vCPUs (Intel Xeon), summing to 5.5 min.", "Together these used 4.0 vCPU-hours."]}}